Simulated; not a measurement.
{"formula": "In2MoO6", "space_group": "P4_2/mnm", "property": "effective masses", "method": {"name": "r²SCAN without spin–orbit coupling or phonons, as the bare bands' conductivity masses, averaged over each edge's carriers at 300 K", "program": "The DFT code and BoltzTraP2 26.3.1"}, "notes": ["A carrier's mass is the harmonic mean over directions.", "The distance to the next band is the least at one k-point, among the states within 0.1 eV of the edge.", "The remaining notes are on the crystal's structure and ground state.", "The gap in r²SCAN is typically 20 to 30% too narrow, by our tests."], "caution": "Some of these results are doubtful; see the notes after them.", "structure": {"cell": {"a": 4.815, "c": 9.549}, "sites": [["In", "4e", 0, 0, 0.3354], ["Mo", "2a", 0, 0, 0], ["O", "4f", 0.2827, 0.2827, 0], ["O", "8j", 0.3118, 0.3118, 0.3505]], "relaxed_in": "r²SCAN", "starting_structure": "a calculated one from the Alexandria database"}, "values": {"electron_mass_mₑ": 0.72, "electron_masses_by_direction_mₑ": {"in the ab plane": 1.1, "along c": 0.42}, "electron_density_of_states_mass_mₑ": 0.75, "effective_density_of_conduction_states_at_300_K_per_cm3": 1.6e+19, "conduction_bottom_at": "Γ", "distance_to_the_next_conduction_band_eV": 1.1, "hole_mass_mₑ": 2.2, "hole_masses_by_direction_mₑ": {"in the ab plane": 2.1, "along c": 2.5}, "hole_density_of_states_mass_mₑ": 2.1, "effective_density_of_valence_states_at_300_K_per_cm3": 7.5e+19, "valence_top_at": "Γ", "distance_to_the_next_valence_band_eV": 0.21}, "ground_state": {"method": "r²SCAN", "program": "dft", "energy_above_hull_meV_per_atom": 79, "magnetic_order": "none"}, "notes_on_the_results": {"notes": ["The gap of these bands, 1.34 eV, is well under HSE06's with spin–orbit coupling, 2.32, so their edges may be other states than the real ones, or have other shapes."], "on_the_method": {"known_error": "These bands' gap is far from HSE06's, which our tests don't cover, and a light band's mass can then be off by a factor of two or more."}}, "run_times": {"this_property": ["r²SCAN single point with band energies (18 atoms, 75 k-points, bands at 32 k-points): 10 s on 4 vCPUs (AMD EPYC).", "r²SCAN single point with band energies, 5 runs (18 atoms, 75 k-points): from 7 s (bands at 52 k-points) to 16 s (bands at 320 k-points) on 16 vCPUs (AMD EPYC), summing to 54 s.", "BoltzTraP2, band interpolation and Boltzmann transport (18 atoms, 4 bands, 248 irreducible k-points): 7 s on 4 vCPUs (AMD EPYC).", "Together these used 16 vCPU-minutes."]}}